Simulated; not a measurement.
{"formula": "W3GaAl3Ge2", "space_group": "C2", "property": "Bader charges", "method": {"name": "r²SCAN, with Bader's analysis of the density", "program": "our DFT code", "known_error": "In our tests on over 100 crystals, our DFT code's and VASP's mean charges of an element differed by 0.01 e in the median, and by about 0.3 e at most, in perchlorates, where our DFT code's match a calculation with all the electrons."}, "notes": ["Sites are numbered by element in the order of the structure's list, and are given only where an element's atoms differ by 0.05 e or more.", "A Bader charge is not an oxidation state: in a salt it's usually smaller, and in an alloy it also counts how the atoms share the space.", "Our own script averages the atoms' charges, and gives any maximum of the density on a bond between two like atoms of a non-metal or metalloid to those atoms.", "Electrons between the atoms, as in an electride, count as an atom's unless the density has a maximum there.", "The values leave out spin–orbit coupling."], "structure": {"cell": {"a": 4.83, "b": 8.357, "c": 6.672, "beta": 90.31}, "sites": [["W", "2a", 0, 0, 0], ["W", "4c", 0.2333, 0.7679, 0.6611], ["Ga", "2a", 0, 0.6697, 0], ["Al", "2a", 0, 0.3376, 0], ["Al", "4c", 0.2434, 0.098, 0.6704], ["Ge", "4c", 0.2345, 0.4353, 0.6688]], "relaxed_in": "r²SCAN", "starting_structure": "a calculated one, made by putting other elements into a structure from the Materials Project or the Crystallography Open Database and relaxing it with the learned potential PET-OMat"}, "values": {"mean_charges_e": {"W": -0.94, "Ga": -0.47, "Al": 1.67, "Ge": -0.86}, "charges_of_unlike_sites_e": {"W1": -1.03, "W2": -0.9}, "mean_basin_volumes_Å3": {"W": 21.3, "Ga": 15.3, "Al": 6.9, "Ge": 17.4}}, "ground_state": {"method": "r²SCAN", "program": "our DFT code", "energy_above_hull_meV_per_atom": 42, "magnetic_order": "none"}, "run_times": {"this_property": ["Our DFT code, r²SCAN single point with Bader charges (9 atoms, 600 k-points): 29 s on 16 vCPUs (AMD EPYC)."]}}